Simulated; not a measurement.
{"formula": "CoNi2Zn8", "space_group": "Immm", "property": "Bader charges", "method": {"name": "r²SCAN, with Bader's analysis of the density", "program": "our DFT code", "known_error": "In our tests on over 100 crystals, our DFT code's and VASP's mean charges of an element differed by 0.01 e in the median, and by about 0.3 e at most, in perchlorates, where our DFT code's match a calculation with all the electrons."}, "notes": ["Sites are numbered by element in the order of the structure's list, and are given only where an element's atoms differ by 0.05 e or more.", "A Bader charge is not an oxidation state: in a salt it's usually smaller, and in an alloy it also counts how the atoms share the space.", "Our own script averages the atoms' charges, and gives any maximum of the density on a bond between two like atoms of a non-metal or metalloid to those atoms.", "Electrons between the atoms, as in an electride, count as an atom's unless the density has a maximum there.", "The remaining notes are on the crystal's structure and ground state.", "r²SCAN puts the magnetic metals Cr, Fe and Co too low in energy beside many of their compounds, so one that has been made can seem unstable, most of all where that element is among its competing phases.", "r²SCAN can give a metal moments that are too large, or that the real one lacks, and can choose the wrong order."], "structure": {"cell": {"a": 3.953, "b": 6.491, "c": 11.065}, "sites": [["Co", "2a", 0, 0, 0], ["Ni", "4i", 0, 0, 0.2936], ["Zn", "4h", 0, 0.1915, 0.5], ["Zn", "4j", 0.5, 0, 0.1494], ["Zn", "8l", 0, 0.292, 0.1483]], "relaxed_in": "r²SCAN", "starting_structure": "a calculated one from the Alexandria database"}, "values": {"mean_charges_e": {"Co": -0.18, "Ni": -0.42, "Zn": 0.13}, "charges_of_unlike_sites_e": {"Zn1": 0.09, "Zn2": 0.16, "Zn3": 0.13}, "mean_basin_volumes_Å3": {"Co": 13.1, "Ni": 13.2, "Zn": 12.8}}, "ground_state": {"method": "r²SCAN", "program": "our DFT code", "energy_above_hull_meV_per_atom": 58, "magnetic_order": "antiferromagnetic"}, "repeats": [{"of": "Bader's analysis", "report": ["The program critic2 divided VASP's r²SCAN density of our DFT code's structure among the atoms by Bader's method.", "Bader charges, in e, as each element's mean: Co −0.20, Ni −0.44 and Zn +0.13.", "Where an element's atoms differ, their charges by site are: Zn1 +0.09, Zn2 +0.16 and Zn3 +0.14."]}], "run_times": {"this_property": ["Our DFT code, r²SCAN single point with Bader charges (22 atoms, 384 k-points, spin-polarised): 98 s on 16 vCPUs (AMD EPYC)."]}}